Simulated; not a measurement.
{"formula": "C13H10Br2N2", "space_group": "C2/c", "property": "relaxed structure and formation energy", "method": {"name": "r²SCAN+rVV10", "program": "dft", "known_error": "On molecular and organic crystals with hydrogen in our tests, none with a Hubbard U, it put 14 formation energies 0.1 eV per atom below their measured enthalpies, and made volumes 5% too small, on average. Its competing phases and elements may have used any of our builds. Put on one zero, their energies agreed within 0.13 meV per atom in nine of ten, but about one magnetic run in fifty ended in another state."}, "notes": ["The hull is built from a list of measured and predicted phases of these elements, in the same method. Most of those were relaxed by a learned potential and then loosely by DFT, which in a few left the potential's cell as it was.", "The formation energy leaves out zero-point energy, which matters with so much hydrogen.", "The cohesive energy is relative to free atoms, and not to free molecules.", "An organic compound can lie far above the hull and still keep, since its bonds change only over high barriers.", "The groups are judged by their atoms' distances, and leave out bonds to metals.", "A label such as C1 counts that element's sites, in the structure's order.", "The formation energy is relative to graphite, H₂ molecules, N₂ molecules and solid Br₂.", "Our list of phases has no other structure of this formula, so none was compared.", "In a crystal of molecules, the gap in r²SCAN+rVV10 was typically 35 to 45% narrower than by G₀W₀ in our tests."], "structure": {"cell": {"a": 12.76, "b": 10.516, "c": 9.149, "beta": 104.9}, "sites": [["C", "4e", 0, 0.0516, 0.25], ["C", "8f", 0.0283, 0.268, 0.5422], ["C", "8f", 0.0624, 0.1728, 0.7866], ["C", "8f", 0.0805, 0.2576, 0.9292], ["C", "8f", 0.0932, 0.0342, 0.8352], ["C", "8f", 0.106, 0.2224, 0.659], ["C", "8f", 0.2185, 0.2216, 0.6709], ["H", "8f", 0.0265, 0.1143, 0.1718], ["H", "8f", 0.0417, 0.3097, 0.4404], ["H", "8f", 0.1042, 0.0253, 0.9573], ["H", "8f", 0.143, 0.2219, 0.0249], ["H", "8f", 0.1712, 0.0086, 0.8147], ["N", "8f", 0.1882, 0.2826, 0.3096], ["Br", "8f", 0.1332, 0.4329, 0.9052]], "relaxed_in": "r²SCAN+rVV10", "before_relaxation": {"source": "a measured one from the Crystallography Open Database", "space_group": "C2/c", "cell": {"a": 12.972, "b": 10.537, "c": 9.567, "beta": 104.09}, "sites": [["C", "4e", 0, 0.0391, 0.25], ["C", "8f", 0.0306, 0.2679, 0.5506], ["C", "8f", 0.062, 0.1754, 0.7859], ["C", "8f", 0.0791, 0.2516, 0.9248], ["C", "8f", 0.0926, 0.031, 0.8191], ["C", "8f", 0.105, 0.2281, 0.6647], ["C", "8f", 0.2187, 0.2287, 0.6757], ["H", "8f", 0.0178, 0.092, 0.1849], ["H", "8f", 0.0452, 0.3036, 0.4603], ["H", "8f", 0.1096, 0.0182, 0.9162], ["H", "8f", 0.1286, 0.2024, 0.0012], ["H", "8f", 0.1655, 0.0055, 0.7951], ["N", "8f", 0.1919, 0.2743, 0.3132], ["Br", "8f", 0.136, 0.4247, 0.9102]]}}, "values": {"formation_energy_eV_per_atom": 0.085, "energy_above_hull_meV_per_atom": 376, "cohesive_energy_eV_per_atom": 4.96, "band_gap_eV": 3.52, "gap_is_direct": true, "least_direct_gap_eV": 3.52, "density_g_per_cm3": 1.98, "volume_Å3_per_atom": 10.98, "magnetic_order": "none", "covalent_groups_of_non_metals_per_formula_unit": {"C13H10Br2N2": 1}, "dimensions_of_bonding": 0, "is_polar": false, "nearest_neighbours_Å": {"C–H": 1.08, "C–N": 1.16, "C–C": 1.35, "C–Br": 1.99}, "neighbours": {"C1 and C5": "2 H at 1.09 Å (105 to 106° apart) and 2 C at 1.54 Å (C–C–C 108°)", "C2": "1 H at 1.08 Å and 2 C at 1.35 and 1.48 Å (C–C–C 111°)", "C3": "4 C at 1.51 to 1.56 Å", "C4": "1 H at 1.09 Å, 2 C at 1.48 and 1.55 Å (C–C–C 104°) and 1 Br at 1.99 Å", "C6": "3 C (1 at 1.35, 1 at 1.41 and 1 at 1.51 Å)", "C7": "1 N at 1.16 Å and 1 C at 1.41 Å (N–C–C 175°)", "H1, H2, H3, H4 and H5": "1 C at 1.08 to 1.09 Å", "N": "1 C at 1.16 Å", "Br": "1 C at 1.99 Å"}, "lowest_mixture_of_other_formulas": [{"formula": "C", "share_of_atoms": 0.463}, {"formula": "NH4Br", "space_group": "P-43m", "share_of_atoms": 0.444, "formation_energy_eV_per_atom": -0.6, "structure_is_from": "the Materials Project"}, {"formula": "CH4", "space_group": "I-43m", "share_of_atoms": 0.093, "formation_energy_eV_per_atom": -0.258, "structure_is_from": "the Materials Project"}], "energy_above_that_mixture_meV_per_atom": 376}, "measured": ["Measured at an unlisted temperature: a = 12.972 Å, b = 10.537 Å, c = 9.567 Å and β = 104.09° (Marsh, Acta Crystallographica B, 1997; COD 2101796). The relaxed volume is 6.5% smaller. In the measured cell, the relaxed fractional coordinates put every atom but H within 0.16 Å of its measured place, and every H within 0.43 Å. A measured place of H is often rough, above all where it was found with X-rays, which hardly see H and put it too near the atom that it is bonded to."], "notes_on_the_results": {"notes": ["DFT reaches this structure both by itself and after a learned potential has taken the relaxation's first steps. No distortion of lower symmetry was looked for, except any that an order of spins or orbitals brings, so the crystal may be unstable against one.", "Its volume ends 6% smaller than in the measured structure from which it began. The calculation leaves out thermal and zero-point expansion.", "The strongest bonds, judged by their lengths, form separate C₁₃H₁₀N₂Br₂ groups, and the shortest contact between those is H–H at 2.36 Å. Between atoms other than H it is N–Br at 3.24 Å.", "No moments survive from a start with parallel spins.", "The band gap is direct, at the zone-boundary point k = (1, 0, 0). Here k is in the reciprocal axes of the conventional cell."]}, "run_times": {"relaxation_and_ground_state": ["The learned potential PET-MAD, first guess at the structure, which DFT may not use (54 atoms): 25 s on 4 vCPUs (AMD EPYC).", "r²SCAN+rVV10 single point, 2 runs (54 atoms, 18 k-points, spin-polarised): 10 to 13 s each on 16 vCPUs.", "r²SCAN+rVV10 relaxation, 5 runs (54 atoms): from 11 s (12 k-points, 6 steps) to 41 s (12 k-points, 11 steps) on 16 vCPUs, summing to 2.2 min.", "r²SCAN+rVV10 single point with band energies, 2 runs (54 atoms, 18 k-points): 10 s (bands at 13 k-points) and 16 s (bands at 59 k-points) on 16 vCPUs (AMD EPYC).", "Together these used 50 vCPU-minutes."]}}